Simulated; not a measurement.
{"formula": "La2RhGe", "space_group": "Amm2", "property": "plasma frequency and Fermi velocity", "method": {"name": "r²SCAN", "program": "The DFT code and BoltzTraP2 26.3.1", "known_error": "In our tests on 28 metals, its plasma frequencies missed the measured ones by 13% in the median and were mostly too high, most of all in the magnets Fe and FeSn, at 1.7 and 2.6 times the measured."}, "notes": ["BoltzTraP2 interpolated the bands from 335 irreducible k-points. The sums over the Fermi surface are at 300 K, without spin–orbit coupling. The plasma frequency is Drude's, unscreened. All electrons are taken to have one mean free path λ, which isn't calculated. Correlations that make electrons heavier are left out."], "structure": {"cell": {"a": 4.327, "b": 4.401, "c": 10.681}, "sites": [["La", "2a", 0, 0, 0], ["La", "2b", 0.5, 0, 0.2837], ["Rh", "2a", 0, 0, 0.7255], ["Ge", "2b", 0.5, 0, 0.5794]], "relaxed_in": "r²SCAN", "starting_structure": "a calculated one from the Open Quantum Materials Database"}, "values": {"plasma_frequency_eV": 3.11, "rms_fermi_velocity_1e5_m_per_s": 3.15, "resistivity_times_mean_free_path_1e-16_ohm_m2": 17.3, "lowest_plasma_frequency_eV": 2.13, "highest_plasma_frequency_eV": 3.52, "resistivity_times_mean_free_path_along_best_axis_1e-16_ohm_m2": 13.5, "resistivity_times_mean_free_path_along_worst_axis_1e-16_ohm_m2": 33.4}, "ground_state": {"method": "r²SCAN", "program": "dft", "energy_above_hull_meV_per_atom": 71, "magnetic_order": "none"}, "notes_on_the_results": {"notes": ["The plasma frequency is 3.52 eV along b, 3.49 along a and 2.13 along c, with a root mean square of 3.11. On their own k-mesh, these sums have 0.95 states per eV and atom at the Fermi level.", "The resistivity times λ is 13.5 × 10⁻¹⁶ Ω m² along b, 14.5 along a and 33.4 along c, with a harmonic mean of 17.3."]}, "run_times": {"this_property": ["r²SCAN single point with band energies, 3 runs (4 atoms, 480 k-points): from 11 s (bands at 150 k-points) to 26 s (bands at 320 k-points) on 4 vCPUs (AMD EPYC), summing to 63 s.", "BoltzTraP2, band interpolation and Boltzmann transport, 2 runs (4 atoms, 4 bands): 4 s (150 irreducible k-points) and 4 s (335 irreducible k-points) on 4 vCPUs (Intel Xeon).", "Together these used 4.7 vCPU-minutes."]}}